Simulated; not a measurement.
{"formula": "CsNH2SO3", "space_group": "P2_1/c", "property": "orbital make-up of the electronic states", "method": {"name": "r²SCAN, with Löwdin's projections of the states", "program": "our DFT code", "known_error": "In our tests on 61 crystals, our DFT code and VASP agreed within 0.05 eV on a centre and 1 point on a share nine times in ten, but another choice of orbitals often changes a share by 10 to 60% of itself, and typically moves a centre by 0.1 eV, or by 0.3 for an early metal's d and 0.7 for a metal's p."}, "notes": ["Our DFT code projects the states on free atoms' orbitals, made orthogonal by Löwdin's method, and our own script averages over energy, so counts and shares are approximate.", "A shell's centre is the mean energy of the middle 80% of its filled states, over all its element's atoms, and its marks are the means around their 10% and 90% points. Its count includes its share of the bonds, so a formally empty shell has one too.", "What a shell has below the lowest energy that is counted, as in the 2s bands of N, O and F, is left out, so its count can be short.", "Energies are from the valence-band top, and states are counted down to −12 eV, or −17 for Cs 5p. A shell may have gaps between its marks, so its centre is a mean and needn't be a level. Weight in a distant band can pull a mark far out, and the centre too.", "The shares of the highest filled and the lowest empty state are means over any states that are degenerate with them. Those within 0.3 eV can differ, since a flatter band nearby can outweigh that state.", "The empty d shell of Cs isn't projected on, so the other atoms' shares take in part of that weight.", "These states are calculated without spin–orbit coupling, which would split Cs 5p.", "The remaining notes are on the crystal's structure and ground state.", "The gap in r²SCAN is typically 20 to 30% too narrow, by our tests."], "caution": "Some of these results are doubtful; see the notes after them.", "structure": {"cell": {"a": 8.231, "b": 7.61, "c": 8.431, "beta": 116.14}, "sites": [["Cs", "4e", 0.1846, 0.1449, 0.4433], ["N", "4e", 0.3573, 0.5325, 0.6443], ["H", "4e", 0.3663, 0.6084, 0.7481], ["H", "4e", 0.4841, 0.0104, 0.1693], ["S", "4e", 0.277, 0.6509, 0.4605], ["O", "4e", 0.105, 0.7209, 0.4431], ["O", "4e", 0.2581, 0.525, 0.3218], ["O", "4e", 0.4064, 0.7089, 0.9764]], "relaxed_in": "r²SCAN", "starting_structure": "a measured one from the Crystallography Open Database"}, "values": {"filled_shells": {"Cs 5p": {"electrons_per_atom": 6.0, "centre_eV": -5.85, "lower_mark_eV": -6.5, "upper_mark_eV": -4.9}, "N 2p": {"electrons_per_atom": 4.3, "centre_eV": -4.02, "lower_mark_eV": -8.1, "upper_mark_eV": -0.2}, "H 1s": {"electrons_per_atom": 0.5, "centre_eV": -6.77, "lower_mark_eV": -9.3, "upper_mark_eV": -3.6}, "S 3p": {"electrons_per_atom": 1.3, "centre_eV": -6.06, "lower_mark_eV": -7.9, "upper_mark_eV": -3.9}, "O 2p": {"electrons_per_atom": 4.9, "centre_eV": -2.53, "lower_mark_eV": -6.3, "upper_mark_eV": -0.3}}, "shares_within_0.3_eV_of_the_valence_band_top_percent": {"O 2p": 72, "N 2p": 25, "the rest": 3}, "shares_within_0.3_eV_of_the_conduction_band_bottom_percent": {"H 1s": 7, "O 2p": 2, "N 2p": 1, "the rest": 90}, "shares_of_the_highest_filled_state_percent": {"O 2p": 57, "N 2p": 40, "the rest": 3}, "shares_of_the_lowest_empty_state_percent": {"H 1s": 6, "O 2p": 1, "the rest": 92}}, "ground_state": {"method": "r²SCAN", "program": "our DFT code", "energy_above_hull_meV_per_atom": 60, "magnetic_order": "none"}, "notes_on_the_results": {"notes": ["The highest energy at which Cs 5p holds most of the states is −5.54 eV, with no empty range between that and the next filled states.", "The rest of the states lies in shells that aren't named, such as most elements' outer s, or in no orbital, as between the atoms. At the conduction-band bottom it is so large that the named shells are a poor description. Most metals' empty p shells aren't projected on, so their neighbours' counts and shares take in part of that weight.", "The remaining notes are on the crystal's structure and ground state.", "Learned potentials relaxed some other structures of this formula and put them higher, and DFT didn't calculate them, so one may still be lower."]}, "run_times": {"this_property": ["Our DFT code, r²SCAN single point with density of states (32 atoms, 4×4×4 k-mesh, 8×8×8 k-mesh for the density of states): 81 s on 16 vCPUs (AMD EPYC)."]}}